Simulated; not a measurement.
{"material": "amorphous Ge₃₃As₁₇Te₅₀", "family": "infrared chalcogenide glasses", "design": {"base": "Te", "second": "As", "second_percent": 17, "third": "Ge", "third_percent": 33, "fourth": null, "fourth_percent": 0}, "nominal_atomic_percent": {"As": 17.0, "Ge": 33.0, "Te": 50.0}, "method": "One cell of this glass, which learned potentials quenched from the melt and DFT then relaxed. One cell's values scatter about the glass's. The melts were cooled under a load, which was chosen to bring six trial glasses near their measured densities. So fast a quench leaves more disorder than a real glass has, and the composition may really crystallise or unmix. VASP then calculated the cells in r²SCAN+rVV10 at one k-point, without spin. A cell counts as relaxed if no force is over 0.15 eV/Å. A learned potential proposes how the ions follow a strain or a field, and directions in which it slides are pinned. That can leave one cell's modulus a fifth too high. The moduli are Voigt's averages, an upper bound. Neighbours are counted within 0.4 Å of the sum of their covalent radii but not across four-membered rings, and their means are over the atoms. The mean bond length averages each kind of bond's median. The formation energy is from the elements' crystals and molecules, whose runs had their own cutoff and k-meshes, with no correction. The electrons' responses are plain r²SCAN's. The spectrum is of independent electrons on a finer mesh, with the empty bands raised by HSE06's shift. Tauc's line is fitted where α is 100,000 to 400,000 per cm. The index is at 1550 nm, from that spectrum alone. The index leaves out the defects' absorption, below the Tauc gap or under 0.25 eV in r²SCAN. A nearly gapless cell's index can be a fifth from the others'.", "check_against_measurements": {"summary": "Against measurements on chalcogenide films and glasses, this method's mean error, and its root-mean-square error in a change, were: density 3% low and 4% (32 cases, and 1 with no value); Young's modulus 14% low and 20% (32 cases); index 7% high and 11% (18 cases); dielectric constant κ 4% high and 24% (8 cases, and 2 with no value); Tauc gap 22% low and 29% (27 cases). Over amorphous materials of all sorts, they were 1% high and 2% for 50 bond lengths, and 1% high and 13% for 53 coordination numbers. Between like materials the Tauc gap did no better than predicting no change. There were too few cases to judge dielectric constant κ. No formation energy or thermal conductivity was compared.", "properties": {"density": {"bar": "met", "least_change_taken_as_resolved": "10%"}, "Young's modulus": {"bar": "missed, with an error in a change of 20%, against a bar of 13% and 44% for predicting no change", "least_change_taken_as_resolved": "22%"}, "refractive index": {"bar": "missed, with an error in a change of 11%, against a bar of 3.5% and 22% for predicting no change", "least_change_taken_as_resolved": "13%"}, "mean bond length": {"bar": "missed, with an error in a change of 2.7% among films, against a bar of 2% and 22% for predicting no change", "least_change_taken_as_resolved": "4%"}, "mean coordination number": {"bar": "missed, with an error in a change of 13% (15% among films), against a bar of 10% and 69% for predicting no change", "least_change_taken_as_resolved": "17%"}}, "failed": {"Tauc gap, between like materials": "an error in a change of 29%, against a bar of 9% and 24% for predicting no change"}}, "atoms_in_the_cell": {"As": 18, "Ge": 34, "Te": 52}, "density_g_per_cm3": 5.284, "youngs_modulus_gpa": 24.015, "mean_coordination": 2.846, "mean_bond_length_angstrom": 2.624, "formation_energy_ev_per_atom": 0.063, "bulk_modulus_gpa": 18.679, "shear_modulus_gpa": 9.339, "failures": [], "structure_from_the_learned_potential": {"cubic_cell_side_angstrom": 14.842, "positions_angstrom": {"As": [[1.943, 6.36, 6.223], [6.807, 6.638, 9.881], [6.701, 2.749, 2.435], [8.091, 10.719, 4.475], [5.288, 3.996, 8.017], [0.984, 6.755, 3.992], [9.469, 4.737, 14.687], [8.497, 7.811, 6.955], [7.591, 4.07, 13.261], [4.338, 12.341, 3.279], [8.463, 5.26, 6.835], [13.941, 9.892, 9.043], [2.764, 5.688, 2.635], [14.278, 7.549, 14.509], [4.261, 9.265, 5.23], [7.557, 4.454, 9.013], [5.747, 2.104, 6.441], [5.875, 3.757, 4.557]], "Ge": [[0.134, 1.43, 3.783], [7.393, 12.875, 5.451], [6.294, 6.605, 2.834], [8.611, 7.508, 0.583], [0.934, 6.264, 9.836], [4.057, 8.385, 11.034], [3.444, 14.011, 13.252], [10.85, 4.982, 7.354], [10.267, 14.127, 11.295], [14.709, 9.633, 0.938], [3.45, 3.695, 4.015], [4.411, 2.401, 9.738], [9.09, 11.396, 2.275], [12.26, 2.426, 1.077], [14.202, 3.058, 7.044], [8.849, 3.994, 2.124], [2.283, 0.996, 0.749], [7.1, 6.369, 12.305], [2.23, 8.942, 3.819], [5.793, 10.354, 3.601], [12.575, 10.974, 12.851], [5.36, 14.06, 8.706], [13.48, 11.736, 10.646], [8.833, 1.125, 9.537], [0.011, 8.41, 10.805], [4.679, 12.166, 10.285], [0.898, 4.115, 11.091], [12.339, 3.303, 10.502], [10.458, 11.32, 7.938], [2.274, 11.641, 10.194], [10.609, 13.741, 14.55], [6.022, 13.734, 2.077], [10.625, 2.501, 13.861], [13.868, 4.285, 1.515]], "Te": [[12.373, 0.036, 12.907], [8.322, 1.89, 6.795], [11.641, 11.808, 5.548], [11.888, 13.285, 9.26], [14.765, 2.209, 9.597], [12.686, 8.275, 12.439], [5.079, 6.793, 5.165], [2.291, 13.091, 0.695], [0.631, 10.883, 4.516], [13.925, 0.432, 1.604], [11.024, 8.447, 6.473], [14.516, 11.904, 14.477], [11.169, 13.004, 2.143], [8.742, 0.698, 14.512], [4.959, 11.866, 12.835], [10.416, 9.397, 1.231], [9.486, 3.283, 11.366], [3.32, 3.425, 11.905], [13.777, 4.193, 12.788], [3.37, 6.719, 9.175], [4.816, 12.967, 5.803], [5.588, 9.882, 9.526], [6.087, 8.815, 1.453], [7.303, 12.091, 0.493], [12.534, 6.534, 1.312], [0.603, 13.409, 11.05], [8.672, 8.328, 12.885], [1.465, 4.588, 0.594], [2.436, 9.194, 1.21], [11.883, 6.107, 5.207], [1.981, 9.702, 12.111], [2.974, 0.52, 8.698], [6.365, 0.816, 10.721], [14.454, 6.164, 7.586], [11.796, 14.556, 5.516], [10.79, 2.722, 3.246], [11.926, 5.868, 9.587], [8.351, 12.973, 7.878], [8.778, 6.227, 3.523], [8.97, 8.043, 9.519], [7.771, 0.006, 3.729], [1.364, 10.599, 8.002], [14.362, 3.937, 4.1], [5.034, 0.601, 0.225], [14.474, 0.196, 6.087], [13.414, 9.641, 3.205], [2.776, 1.142, 3.473], [2.411, 3.76, 6.422], [9.994, 11.747, 12.828], [11.51, 2.516, 7.485], [4.777, 7.157, 13.209], [5.567, 4.741, 1.07]]}}, "structure_relaxed_by_dft": {"cubic_cell_side_angstrom": 14.865, "positions_angstrom": {"As": [[2.024, 6.403, 6.219], [6.8, 6.702, 9.801], [6.811, 2.757, 2.399], [8.099, 10.693, 4.474], [5.308, 4.071, 7.965], [1.005, 6.76, 3.981], [9.555, 4.809, 14.683], [8.438, 7.863, 6.914], [7.619, 4.152, 13.296], [4.386, 12.323, 3.274], [8.483, 5.312, 6.756], [13.857, 9.925, 9.037], [2.79, 5.686, 2.615], [14.326, 7.548, 14.532], [4.291, 9.257, 5.258], [7.586, 4.521, 8.912], [5.794, 2.085, 6.452], [6.009, 3.74, 4.567]], "Ge": [[0.256, 1.426, 4.055], [7.392, 12.834, 5.499], [6.376, 6.651, 2.818], [8.592, 7.369, 0.496], [0.89, 6.351, 9.829], [4.068, 8.422, 11.067], [3.44, 14.086, 13.386], [10.86, 5.05, 7.41], [10.279, 14.265, 11.255], [14.74, 9.648, 0.959], [3.586, 3.729, 4.01], [4.378, 2.501, 9.708], [9.063, 11.289, 2.203], [12.313, 2.124, 1.12], [14.171, 3.038, 7.233], [8.968, 3.98, 2.087], [2.067, 0.889, 0.86], [7.113, 6.385, 12.236], [2.278, 8.951, 3.819], [5.808, 10.322, 3.62], [12.515, 11.076, 12.916], [5.332, 14.153, 8.64], [13.423, 11.795, 10.657], [8.771, 1.245, 9.638], [14.78, 8.457, 10.812], [4.617, 12.238, 10.217], [0.837, 4.227, 11.154], [12.335, 3.427, 10.537], [10.512, 11.358, 8.065], [2.236, 11.604, 10.166], [10.497, 13.779, 14.458], [6.075, 13.749, 2.099], [10.723, 2.475, 13.814], [13.907, 4.07, 1.603]], "Te": [[12.393, 0.03, 12.961], [8.359, 1.846, 6.884], [11.634, 11.846, 5.634], [11.911, 13.432, 9.246], [14.795, 2.197, 9.769], [12.68, 8.321, 12.52], [5.113, 6.777, 5.134], [2.346, 12.955, 0.742], [0.779, 11.034, 4.346], [14.084, 0.247, 2.013], [10.931, 8.494, 6.191], [14.644, 11.963, 14.531], [11.172, 12.866, 1.932], [8.696, 0.767, 14.441], [4.961, 11.991, 12.778], [10.395, 9.295, 1.164], [9.472, 3.388, 11.416], [3.255, 3.464, 11.923], [13.748, 4.392, 12.834], [3.377, 6.705, 9.24], [4.781, 12.952, 5.805], [5.653, 9.935, 9.605], [6.078, 8.871, 1.443], [7.281, 12.098, 0.461], [12.706, 6.461, 1.404], [0.596, 13.413, 10.937], [8.709, 8.306, 12.865], [1.498, 4.339, 0.71], [2.443, 9.059, 1.184], [11.916, 6.074, 5.197], [1.942, 9.702, 12.104], [2.948, 0.615, 8.61], [6.275, 0.873, 10.746], [14.523, 6.235, 7.513], [11.893, 14.578, 5.388], [10.818, 2.609, 3.292], [11.999, 5.985, 9.603], [8.173, 12.749, 7.985], [8.858, 6.219, 3.471], [8.949, 8.144, 9.463], [7.842, 14.824, 3.772], [1.314, 10.445, 8.034], [14.374, 3.925, 4.235], [4.975, 0.612, 0.349], [14.46, 0.258, 6.372], [13.46, 9.812, 3.232], [2.846, 1.155, 3.516], [2.465, 3.816, 6.371], [9.908, 11.839, 12.642], [11.505, 2.555, 7.578], [4.794, 7.135, 13.216], [5.612, 4.748, 1.1]]}}, "run_times": ["melt and quench on a learned NEP in LAMMPS, and an anneal on PET-MAD-S 1.6, 6 runs (96 to 104 atoms): 1,111 to 1,250 s each on 4 vCPUs (AMD EPYC).", "r²SCAN+rVV10 relaxation in VASP, 6 runs (96 to 104 atoms): 507 to 2,726 s each on 16 vCPUs (AMD EPYC, Intel Xeon).", "r²SCAN response to a field in VASP, 4 runs (96 to 104 atoms): 1,159 to 2,293 s each on 16 vCPUs (Intel Xeon).", "r²SCAN+rVV10 force constants in VASP, 4 runs (96 to 104 atoms): 507 to 736 s each on 16 vCPUs (AMD EPYC, Intel Xeon).", "r²SCAN+rVV10 elastic constants in VASP, 6 runs (96 to 104 atoms): 776 to 1,518 s each on 16 vCPUs (AMD EPYC, Intel Xeon).", "HSE06 levels in VASP, 4 runs (96 to 104 atoms): 145 to 277 s each on 16 vCPUs (AMD EPYC, Intel Xeon).", "r²SCAN optical spectrum in VASP, 4 runs (96 to 104 atoms): 421 to 775 s each on 16 vCPUs (AMD EPYC)."]}